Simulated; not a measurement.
{"formula": "YSb", "space_group": "Fm-3m", "property": "relaxed structure and ground state", "method": {"name": "optB86b-vdW", "program": "VASP 6.6.1", "in_general": "The crystal is relaxed with density functional theory in VASP, a plane-wave PAW code, using optB86b-vdW, a nonlocal van der Waals functional, with spin. DFT starts from a learned potential's guess (PET-MAD or PET-OMat) where that lies near the starting structure, and from the starting structure too where the guess goes far. A few collinear magnetic orders are tried wherever a moment survives, and the relaxation keeps the starting symmetry unless such an order lowers it. All this is at 0 K, for perfectly ordered crystals, without zero-point energy, spin–orbit coupling or a Hubbard U. VASP gives the energies, forces and stresses, and our own optimiser moves the atoms and the cell, with the stress corrected for the finite cutoff."}, "structure": {"cell": {"a": 6.154}, "sites": [["Y", "4a", 0, 0, 0], ["Sb", "4b", 0.5, 0.5, 0.5]], "relaxed_in": "optB86b-vdW", "starting_structure": "a measured one from the Crystallography Open Database", "before_relaxation": {"space_group": "Fm-3m", "cell": {"a": 6.164}, "sites": [["Y", "4a", 0, 0, 0], ["Sb", "4b", 0.5, 0.5, 0.5]]}}, "values": {"volume_Å3_per_atom": 29.13, "density_g_per_cm3": 6.0, "formation_energy_eV_per_atom": -1.231, "band_gap_eV": 0.0, "magnetic_order": "none"}, "measured": ["Measured at an unlisted temperature: a = 6.164 Å (Schmidt and McMasters, Journal of the Less-Common Metals 21, 415, 1970; COD 1539216). The relaxed volume is 0.5% smaller."], "notes_on_the_results": {"notes": ["Relaxed YSb: space group Fm-3m, 2 atoms in the primitive cell, 29.13 Å³ per atom, 6.00 g/cm³", "Neighbours: Y has 6 Sb at 3.08 Å [octahedron]. Sb has 6 Y at 3.08 Å [octahedron].", "Formation energy: −1.231 eV per atom, from hcp Y (space group P6_3/mmc) and rhombohedral Sb (space group R-3m).", "Magnetism: no moments. No lower state came from starting with parallel spins.", "Band gap (optB86b-vdW): none, so it is a metal. Its electrons could fill whole bands, but these overlap the next by at least 1.16 eV. The density of states at the Fermi level, averaged over about 0.1 eV, is 0.14 per eV per atom."]}, "run_times": {"this_calculation": ["VASP, optB86b-vdW single point, 3 runs (2 atoms, light settings): from 16 s (4×4×4 k-mesh, spin-polarised) to 25 s (9×9×9 k-mesh, spin-polarised) on 16 vCPUs (AMD EPYC), summing to 59 s.", "The learned potential PET-OMat, finite-difference Hessian to precondition DFT's relaxation, 2 runs (2 atoms): 11 to 13 s each on 4 vCPUs (AMD EPYC).", "VASP, optB86b-vdW relaxation, 2 runs (2 atoms, 9 steps): 13 min (9×9×9 k-mesh) and 38 min (12×12×12 k-mesh) on 16 vCPUs.", "VASP, optB86b-vdW single point with band energies (2 atoms, 9×9×9 k-mesh, bands at 72 k-points): 92 s on 16 vCPUs (AMD EPYC).", "Together these used 14 vCPU-hours."]}}